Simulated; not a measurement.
{"formula": "Sr3Rh7Zn2", "space_group": "R-3m", "property": "plasma frequency and Fermi velocity", "method": {"name": "r²SCAN", "program": "The DFT code and BoltzTraP2 26.3.1", "known_error": "In our tests on 28 metals, its plasma frequencies missed the measured ones by 13% in the median and were mostly too high, most of all in the magnets Fe and FeSn, at 1.7 and 2.6 times the measured."}, "notes": ["BoltzTraP2 interpolated the bands from 826 irreducible k-points. The sums over the Fermi surface are at 300 K, without spin–orbit coupling. The plasma frequency is Drude's, unscreened. All electrons are taken to have one mean free path λ, which isn't calculated. Correlations that make electrons heavier are left out."], "values": {"plasma_frequency_eV": 3.09, "rms_fermi_velocity_1e5_m_per_s": 2.96, "resistivity_times_mean_free_path_1e-16_ohm_m2": 16.5, "lowest_plasma_frequency_eV": 1.77, "highest_plasma_frequency_eV": 3.57, "resistivity_times_mean_free_path_along_best_axis_1e-16_ohm_m2": 12.5, "resistivity_times_mean_free_path_along_worst_axis_1e-16_ohm_m2": 46.5}, "structure": {"cell": {"a": 5.463, "c": 25.179}, "sites": [["Sr", "3a", 0, 0, 0], ["Sr", "6c", 0, 0, 0.1401], ["Rh", "3b", 0, 0, 0.5], ["Rh", "18h", 0.1648, 0.8352, 0.2521], ["Zn", "6c", 0, 0, 0.3347]], "relaxed_in": "r²SCAN", "starting_structure": "a calculated one from the Alexandria database"}, "ground_state": {"method": "r²SCAN", "program": "dft", "energy_above_hull_meV_per_atom": 0, "magnetic_order": "none"}, "notes_on_the_results": {"notes": ["The plasma frequency is 3.57 eV in the ab plane and 1.77 along c, with a root mean square of 3.09. On their own k-mesh, these sums have 0.75 states per eV and atom at the Fermi level.", "The resistivity times λ is 12.5 × 10⁻¹⁶ Ω m² in the ab plane and 46.5 along c, with a harmonic mean of 16.5."]}, "run_times": {"this_property": ["r²SCAN single point with band energies (12 atoms, 196 k-points, bands at 48 k-points): 18 s on 4 vCPUs (AMD EPYC).", "r²SCAN single point with band energies, 6 runs (12 atoms, 196 k-points): from 13 s (bands at 132 k-points) to 35 s (bands at 826 k-points) on 16 vCPUs (AMD EPYC), summing to 2.5 min.", "BoltzTraP2, band interpolation and Boltzmann transport, 4 runs (12 atoms, 16 bands): from 4 s (48 irreducible k-points) to 7 s (826 irreducible k-points) on 4 vCPUs (AMD EPYC), summing to 21 s.", "Together these used 43 vCPU-minutes."]}}